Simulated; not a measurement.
{"subject": "A step of wet etching: the Si–N bond of SiF₃–NHBH₂, attacked in water by H₃PO₄, with 3 further water molecules", "context": "The cluster is a free molecule that stands for one site of SiBN, with no lattice to hold it. The etchant is met in hot phosphoric acid. Clusters and etchants are crossed systematically, so this needn't be a workable etch, and one step's rate isn't a film's etch rate.", "cluster_smiles": "B[NH:2][Si:1](F)(F)F", "etchant_smiles": "[OH:3]P(O)(O)=O", "numbered_atoms": "1 is the centre, 2 leaves it, and 3 or an atom like it attacks. Protons on N, O, S and halogens are free to move, so the names are of the starting forms.", "total_charge": 0, "method": {"search": "A learned potential (OrbMol-v2), with a correction for the solvent that we fitted to DFT, searched at random for the complexes, intermediates and saddles, with protons passing directly or by way of the other molecules. It kept only paths on which the named etchant breaks the named bond, though a water may bind the centre too, and which leave the cluster's other bonds whole. So an attack by another of the molecules, on another bond or on a capping group may be faster. Most of that search ran on a quicker network that we taught to copy the potential, which then refined the lowest. All structures are closed shells, so no path by way of radicals, or of the solid's own electrons and holes, was searched.", "structures_and_vibrations": "B3LYP-D4 in PySCF, in a C-PCM continuum of water with SMD's radii (but at least 2 Å for metals), then converged the lowest candidates, followed each saddle downhill to both its ends by relaxations in short steps, and gave the vibrations, by differences of its forces. Its basis is def2-SVP on H to F, and def2-TZVP on heavier atoms without the main groups' f functions, with diffuse functions on N, chalcogens and halogens. Every structure, vibration and energy here is from DFT or beyond. ", "energies": "Final energies are single points by PySCF, in the def2-TZVPD basis with density fitting, in SMD's continuum of water at 25 °C, with SMD18's radii for Br and I and at least 2 Å for each metal. Elements past Kr have def2's scalar-relativistic core potentials, and there is no other relativity, no spin–orbit coupling and no counterpoise correction. The second continuum is C-PCM, with 1.2 times the van der Waals radii (1.32 Å for H, and at least 2.4 Å for metals) and no surface tensions. The values in a vacuum are on the same structures. There most ions with two or more negative charges don't bind their last electrons, which only the basis holds in. CCSD(T) is a composite estimate of its basis limit in a vacuum, with ωB97M-V's solvation energy added: Hartree–Fock in quadruple zeta, MP2's correlation extrapolated from triple and quadruple zeta (both by PySCF), and Psi4's DLPNO-CCSD(T) less its local MP2 in triple zeta, with its normal cut-offs, but for a tight one on pairs and looser ones on triples. The bases are jun-cc-pV(n+d)Z for H, B to F and Al to Cl, cc-pwCVnZ for the d block, and aug-cc-pwCVnZ less its highest diffuse shell for the heavier p block, with core potentials from Cu on. The d block's outer cores and the heavier p block's d shells are correlated, and other cores are frozen. On 14 small reactions of ours, the local approximation was 0.014 eV (0.6% of their mean size) from canonical CCSD(T) on average, and at most 0.04 eV (3%), and bound every complex a little too weakly.", "charges_and_bond_orders": "Charges, Wiberg's bond orders (both in intrinsic atomic orbitals) and frontier levels are ωB97M-V's in SMD. Atoms are numbered by their lines in that point's own structure, and angles are in degrees.", "free_energies": "A free energy adds to each method's energy the zero-point and thermal terms of a rigid rotor and harmonic oscillator, with Grimme's free-rotor entropy for soft modes, at 1 mol/L. Each state is the lowest arrangement that was found for it, with no symmetry number or entropy of conformers, so values are for one bond. Changes of conformer and of hydrogen bonds, the moves of protons away from an intermediate's centre or within the reactants' and products' complexes, and a metal's uptake of water are all taken to be fast.", "barriers_and_rates": "The barrier is the largest rise in free energy along the path, from the separate reactants, their complex, or any intermediate that is reached before that rise's top. B3LYP-D4, with estimated thermal terms, judges which minima off the path are so reached. But where such a minimum seemed deep enough to raise the barrier, and its way in lay within about 30 kJ/mol of that top, ωB97M-V at 25 °C settles it for all methods. Every method's barrier is along the path that is lowest by ωB97M-V, which needn't be its own lowest. Rates are Eyring's, with no tunnelling or recrossing. The continuum is that of pure water at 25 °C at every temperature, which is a rough stand-in for a hot or concentrated bath, and its own entropy is counted in the energy. Bringing molecules together costs a gas's entropy here, so a barrier from the separate reactants probably grows too fast with temperature, by roughly 15 kJ/mol in 100 K, and these rates give no reliable activation energy."}, "known_errors": "These calculations missed their check against measurements, in every method. On 31 measured rates of molecules in water, ωB97M-V's barriers are 13 kJ/mol (17%) off on average, which is over a hundredfold in rate. It orders 49 of 53 clearly different pairs of molecules' rates rightly, but its differences are about as far off as the measured ones are large. Against 19 etch rates of Si, Ge and their compounds, each taken as one site's barrier, it's 27 kJ/mol (30%) off, and orders only 16 of 21 clear pairs rightly, so it doesn't predict selectivities. Its 22 activation energies are 30 kJ/mol (51%) too low on average. No molecule tested an oxidation, fluoride's attack on Si, or any bond of Si or Ge but Si–O, and nothing tested HfO₂, ZrO₂, a low-k film or any III–V compound but AlN. For Si–N bonds, ωB97M-V's barriers are 38 kJ/mol (40%) too low on average against six etch rates of silicon nitride, and they wrongly make it faster than silica in dilute HF. In our own tests, three new searches in place of the one, with an earlier and less thorough way of following them up, moved 102 barriers by 4 kJ/mol (6%) on average, 13 of them by over 10, and by at most 26. Converging and vibrating the structures again in a triple-zeta basis on every atom moved 21 smaller cases' barriers by 1.2 kJ/mol (1.4%) on average, and by at most 4. The forces leave out the grid's response. Adding it, on a finer grid, moved 34 structures' free energies by 0.3 kJ/mol on average (0.4% of a typical barrier), and by at most 3.", "separate_reactants": {"about": "The zero of every level is the cluster alone at 1 mol/L, and the etchant together with its waters at 1 mol/L, each in the continuum.", "cluster": {"centre": "Si3", "centre's_charge": 2.12, "centre's_neighbours": [{"atoms": "Si3–N2", "group": "NH(B), which leaves", "length_ang": 1.688, "bond_order": 0.76, "charge": -1.01, "hydrogen_bonds_accepted": 0}, {"atoms": "Si3–F4", "group": "F", "length_ang": 1.586, "bond_order": 0.67, "charge": -0.56, "hydrogen_bonds_accepted": 0, "angle_from_the_leaving_atom": 110}, {"atoms": "Si3–F5", "group": "F", "length_ang": 1.588, "bond_order": 0.66, "charge": -0.56, "hydrogen_bonds_accepted": 0, "angle_from_the_leaving_atom": 113}, {"atoms": "Si3–F6", "group": "F", "length_ang": 1.589, "bond_order": 0.66, "charge": -0.56, "hydrogen_bonds_accepted": 0, "angle_from_the_leaving_atom": 113}], "highest_filled_eV": -11.646, "lowest_empty_eV": 0.733}, "etchant_with_its_waters": {"molecules": "H₃PO₄ + 3 H₂O", "highest_filled_eV": -11.023, "imaginary_modes_counted_as_real_per_cm": ["14i"]}}, "mechanism": "associative: the centre takes a new group, and the bond breaks afterwards", "lowest_path_found": [{"point": "the reactants' complex", "molecules": "BSiH₃NF₃ + H₃PO₄ + 3 H₂O", "free_energy_at_25_C_kJ_per_mol": {"ωB97M-V": 26.3, "PBE0-D3(BJ)": 26.7, "r²SCAN-D4": 21.8, "LC-ωPBE-D3(BJ)": 30.1, "ωB97M-V in C-PCM": 32.3}, "energy_without_thermal_terms_by_ωB97M-V_kJ_per_mol": -36.1, "centre": "Si3", "centre's_charge": 2.08, "centre's_neighbours": [{"atoms": "Si3–N2", "group": "NH(B), which leaves", "length_ang": 1.689, "bond_order": 0.77, "charge": -0.99, "hydrogen_bonds_accepted": 0}, {"atoms": "Si3–F4", "group": "F", "length_ang": 1.588, "bond_order": 0.66, "charge": -0.56, "hydrogen_bonds_accepted": 0, "angle_from_the_leaving_atom": 116}, {"atoms": "Si3–F5", "group": "F", "length_ang": 1.594, "bond_order": 0.65, "charge": -0.57, "hydrogen_bonds_accepted": 0, "angle_from_the_leaving_atom": 109}, {"atoms": "Si3–F6", "group": "F", "length_ang": 1.595, "bond_order": 0.65, "charge": -0.56, "hydrogen_bonds_accepted": 0, "angle_from_the_leaving_atom": 116}]}, {"point": "saddle 1", "what": "Between the two ends of its descents, Si3–O11 forms.", "unstable_mode_per_cm": "102i", "that_mode_mostly_changes": ["Si3–O11"], "free_energy_at_25_C_kJ_per_mol": {"ωB97M-V": 30.2, "PBE0-D3(BJ)": 31.9, "r²SCAN-D4": 26.6, "LC-ωPBE-D3(BJ)": 34.0, "ωB97M-V in C-PCM": 35.3}, "energy_without_thermal_terms_by_ωB97M-V_kJ_per_mol": -35.7, "centre": "Si3", "centre's_charge": 2.04, "centre's_neighbours": [{"atoms": "Si3–N2", "group": "NH(B), which leaves", "length_ang": 1.707, "bond_order": 0.75, "charge": -0.98, "hydrogen_bonds_accepted": 0}, {"atoms": "Si3–F4", "group": "F", "length_ang": 1.599, "bond_order": 0.65, "charge": -0.57, "hydrogen_bonds_accepted": 0, "angle_from_the_leaving_atom": 120}, {"atoms": "Si3–F5", "group": "F", "length_ang": 1.62, "bond_order": 0.6, "charge": -0.59, "hydrogen_bonds_accepted": 0, "angle_from_the_leaving_atom": 102}, {"atoms": "Si3–F6", "group": "F", "length_ang": 1.609, "bond_order": 0.63, "charge": -0.57, "hydrogen_bonds_accepted": 1, "angle_from_the_leaving_atom": 119}, {"atoms": "Si3–O11", "group": "O(P)", "length_ang": 2.304, "bond_order": 0.21, "charge": -1.0, "hydrogen_bonds_accepted": 1, "angle_from_the_leaving_atom": 83}]}, {"point": "intermediate 1", "what": "an adduct", "molecules": "BSiH₆PNO₄F₃ + 3 H₂O", "free_energy_at_25_C_kJ_per_mol": {"ωB97M-V": 10.1, "PBE0-D3(BJ)": 9.8, "r²SCAN-D4": 6.0, "LC-ωPBE-D3(BJ)": 8.8, "ωB97M-V in C-PCM": 13.8}, "energy_without_thermal_terms_by_ωB97M-V_kJ_per_mol": -52.8, "centre": "Si3", "centre's_charge": 1.99, "centre's_neighbours": [{"atoms": "Si3–N2", "group": "NH(B), which leaves", "length_ang": 1.738, "bond_order": 0.71, "charge": -0.96, "hydrogen_bonds_accepted": 0}, {"atoms": "Si3–F4", "group": "F", "length_ang": 1.633, "bond_order": 0.6, "charge": -0.59, "hydrogen_bonds_accepted": 0, "angle_from_the_leaving_atom": 122}, {"atoms": "Si3–F5", "group": "F", "length_ang": 1.668, "bond_order": 0.54, "charge": -0.63, "hydrogen_bonds_accepted": 0, "angle_from_the_leaving_atom": 95}, {"atoms": "Si3–F6", "group": "F", "length_ang": 1.645, "bond_order": 0.58, "charge": -0.58, "hydrogen_bonds_accepted": 1, "angle_from_the_leaving_atom": 123}, {"atoms": "Si3–O9", "group": "O(P)", "length_ang": 1.828, "bond_order": 0.46, "charge": -0.97, "hydrogen_bonds_accepted": 0, "angle_from_the_leaving_atom": 88}]}, {"point": "saddle 2", "what": "Between the two ends of its descents, H17 moves from O14 to N2.", "unstable_mode_per_cm": "1044i", "that_mode_mostly_changes": ["N2–H17", "O14–H17"], "free_energy_at_25_C_kJ_per_mol": {"ωB97M-V": 62.0, "PBE0-D3(BJ)": 56.3, "r²SCAN-D4": 50.1, "LC-ωPBE-D3(BJ)": 56.5, "ωB97M-V in C-PCM": 71.3}, "energy_without_thermal_terms_by_ωB97M-V_kJ_per_mol": 0.1, "centre": "Si3", "centre's_charge": 2.01, "centre's_neighbours": [{"atoms": "Si3–N2", "group": "NH(B), which leaves", "length_ang": 1.88, "bond_order": 0.51, "charge": -0.93, "hydrogen_bonds_accepted": 1}, {"atoms": "Si3–F4", "group": "F", "length_ang": 1.677, "bond_order": 0.55, "charge": -0.62, "hydrogen_bonds_accepted": 0, "angle_from_the_leaving_atom": 179}, {"atoms": "Si3–F5", "group": "F", "length_ang": 1.632, "bond_order": 0.6, "charge": -0.59, "hydrogen_bonds_accepted": 0, "angle_from_the_leaving_atom": 89}, {"atoms": "Si3–F6", "group": "F", "length_ang": 1.633, "bond_order": 0.6, "charge": -0.59, "hydrogen_bonds_accepted": 0, "angle_from_the_leaving_atom": 90}, {"atoms": "Si3–O11", "group": "O(P)", "length_ang": 1.679, "bond_order": 0.62, "charge": -0.98, "hydrogen_bonds_accepted": 0, "angle_from_the_leaving_atom": 88}], "other_changing_bonds": [{"atoms": "N2–H17", "length_ang": 1.299, "bond_order": 0.39}, {"atoms": "O14–H17", "length_ang": 1.228, "bond_order": 0.41}]}, {"point": "intermediate 2", "what": "an adduct", "molecules": "BSiH₆PNO₄F₃ + 3 H₂O", "free_energy_at_25_C_kJ_per_mol": {"ωB97M-V": 31.8, "PBE0-D3(BJ)": 31.7, "r²SCAN-D4": 27.5, "LC-ωPBE-D3(BJ)": 29.2, "ωB97M-V in C-PCM": 34.9}, "energy_without_thermal_terms_by_ωB97M-V_kJ_per_mol": -36.0, "centre": "Si3", "centre's_charge": 2.04, "centre's_neighbours": [{"atoms": "Si3–N2", "group": "NH₂(B), which leaves", "length_ang": 2.042, "bond_order": 0.36, "charge": -0.83, "hydrogen_bonds_accepted": 0}, {"atoms": "Si3–F4", "group": "F", "length_ang": 1.65, "bond_order": 0.58, "charge": -0.61, "hydrogen_bonds_accepted": 0, "angle_from_the_leaving_atom": 179}, {"atoms": "Si3–F5", "group": "F", "length_ang": 1.615, "bond_order": 0.62, "charge": -0.58, "hydrogen_bonds_accepted": 0, "angle_from_the_leaving_atom": 86}, {"atoms": "Si3–F6", "group": "F", "length_ang": 1.615, "bond_order": 0.62, "charge": -0.57, "hydrogen_bonds_accepted": 0, "angle_from_the_leaving_atom": 86}, {"atoms": "Si3–O11", "group": "O(P)", "length_ang": 1.649, "bond_order": 0.67, "charge": -0.98, "hydrogen_bonds_accepted": 0, "angle_from_the_leaving_atom": 85}]}, {"point": "saddle 3", "what": "Between the two ends of its descents, Si3–N2 breaks.", "unstable_mode_per_cm": "187i", "that_mode_mostly_changes": ["N2–Si3"], "free_energy_at_25_C_kJ_per_mol": {"ωB97M-V": 29.7, "PBE0-D3(BJ)": 30.0, "r²SCAN-D4": 24.2, "LC-ωPBE-D3(BJ)": 30.8, "ωB97M-V in C-PCM": 29.9}, "energy_without_thermal_terms_by_ωB97M-V_kJ_per_mol": -34.3, "note": "By ωB97M-V, with the thermal terms, it lies under a neighbouring minimum, and so is no barrier from that side.", "centre": "Si3", "centre's_charge": 2.08, "centre's_neighbours": [{"atoms": "Si3–N2", "group": "NH₂(B), which leaves", "length_ang": 2.336, "bond_order": 0.21, "charge": -0.81, "hydrogen_bonds_accepted": 0}, {"atoms": "Si3–F4", "group": "F", "length_ang": 1.624, "bond_order": 0.61, "charge": -0.59, "hydrogen_bonds_accepted": 0, "angle_from_the_leaving_atom": 179}, {"atoms": "Si3–F5", "group": "F", "length_ang": 1.596, "bond_order": 0.65, "charge": -0.56, "hydrogen_bonds_accepted": 0, "angle_from_the_leaving_atom": 82}, {"atoms": "Si3–F6", "group": "F", "length_ang": 1.596, "bond_order": 0.65, "charge": -0.56, "hydrogen_bonds_accepted": 0, "angle_from_the_leaving_atom": 83}, {"atoms": "Si3–O11", "group": "O(P)", "length_ang": 1.625, "bond_order": 0.7, "charge": -0.98, "hydrogen_bonds_accepted": 0, "angle_from_the_leaving_atom": 81}]}, {"point": "the products' complex", "molecules": "SiH₃PO₅F₃⁻ + BH₄N + H₃O⁺ + H₂O", "free_energy_at_25_C_kJ_per_mol": {"ωB97M-V": -20.6, "PBE0-D3(BJ)": -22.3, "r²SCAN-D4": -29.4, "LC-ωPBE-D3(BJ)": -23.5, "ωB97M-V in C-PCM": -18.0}, "energy_without_thermal_terms_by_ωB97M-V_kJ_per_mol": -84.7, "centre": "Si3", "centre's_charge": 2.02, "centre's_neighbours": [{"atoms": "Si3–N2", "group": "NH₂(B), which leaves", "length_ang": 4.131, "bond_order": 0, "charge": -0.79, "hydrogen_bonds_accepted": 1}, {"atoms": "Si3–F4", "group": "F", "length_ang": 1.64, "bond_order": 0.58, "charge": -0.57, "hydrogen_bonds_accepted": 1}, {"atoms": "Si3–F5", "group": "F", "length_ang": 1.679, "bond_order": 0.54, "charge": -0.63, "hydrogen_bonds_accepted": 0}, {"atoms": "Si3–F6", "group": "F", "length_ang": 1.631, "bond_order": 0.59, "charge": -0.59, "hydrogen_bonds_accepted": 0}, {"atoms": "Si3–O9", "group": "O(P)", "length_ang": 1.778, "bond_order": 0.51, "charge": -0.98, "hydrogen_bonds_accepted": 0}, {"atoms": "Si3–O14", "group": "OH", "length_ang": 1.663, "bond_order": 0.7, "charge": -0.88, "hydrogen_bonds_accepted": 1}], "imaginary_modes_counted_as_real_per_cm": ["22i"]}], "barrier": {"at_25_C_kJ_per_mol": {"ωB97M-V": 62.0, "PBE0-D3(BJ)": 56.3, "r²SCAN-D4": 50.1, "LC-ωPBE-D3(BJ)": 56.5, "ωB97M-V in C-PCM": 71.3}, "range_over_the_methods_kJ_per_mol": 21.2, "that_range_as_percent_of_ωB97M-V's_barrier": 34, "by_ωB97M-V_it_runs": "from the separate reactants to saddle 2", "its_parts_by_ωB97M-V_kJ_per_mol": {"energy_in_a_vacuum": 64.5, "the_continuum": -64.4, "zero_point_energy": 2.5, "thermal_enthalpy": -3.4, "minus_T_times_entropy": 62.8}, "the_same_rise_by_the_structures'_B3LYP-D4_kJ_per_mol": 51.1}, "rates": [{"celsius": 25, "barrier_by_ωB97M-V_kJ_per_mol": 62.0, "log10_of_the_rate_per_second_with_1_mol_per_L_of_etchant": {"ωB97M-V": 1.9, "PBE0-D3(BJ)": 2.9, "r²SCAN-D4": 4.0, "LC-ωPBE-D3(BJ)": 2.9, "ωB97M-V in C-PCM": 0.3}, "log10_of_the_dilute_rate_constant_from_the_separate_reactants_by_ωB97M-V_L_per_mol_s": 1.9}, {"celsius": 80, "barrier_by_ωB97M-V_kJ_per_mol": 73.6, "log10_of_the_rate_per_second_with_1_mol_per_L_of_etchant": {"ωB97M-V": 2.0, "PBE0-D3(BJ)": 2.8, "r²SCAN-D4": 3.7, "LC-ωPBE-D3(BJ)": 2.8, "ωB97M-V in C-PCM": 0.6}}, {"celsius": 160, "barrier_by_ωB97M-V_kJ_per_mol": 90.3, "log10_of_the_rate_per_second_with_1_mol_per_L_of_etchant": {"ωB97M-V": 2.1, "PBE0-D3(BJ)": 2.8, "r²SCAN-D4": 3.5, "LC-ωPBE-D3(BJ)": 2.7, "ωB97M-V in C-PCM": 0.9}}], "net_reaction": {"about": "That bond's reaction with the neutral reagent, between separate molecules in the continuum with no explicit water, each at 1 mol/L but for water, which is pure. Against eight measured equilibria, ωB97M-V's net reactions are 28 kJ/mol (109%) too favourable for the four in which HF replaces a borate's OH, and 6 (47%) off on average for the rest.", "smiles": "BN[Si](F)(F)F + O=P(O)(O)O >> BN + O=P(O)(O)O[Si](F)(F)F", "free_energy_at_25_C_kJ_per_mol": {"ωB97M-V": -30.7, "PBE0-D3(BJ)": -30.2, "r²SCAN-D4": -34.2, "LC-ωPBE-D3(BJ)": -30.2, "CCSD(T)": -32.2, "ωB97M-V in C-PCM": -35.6}, "energy_without_thermal_terms_by_ωB97M-V_kJ_per_mol": -35.7}, "starts_in_the_search": 8271, "series": ["SiF₃ bound to N, in which what changes is the group that leaves", "SiF₃–NHBH₂ with each etchant"], "structures_ang": {"the separate cluster": ["B 1.322 -0.371 -0.742", "N 0.329 -0.549 0.253", "Si -1.024 0.444 0.425", "F -1.841 0.043 1.724", "F -0.648 1.982 0.551", "F -2.027 0.363 -0.804", "H 2.254 -1.130 -0.798", "H 1.203 0.550 -1.513", "H 0.432 -1.332 0.904"], "the reactants' complex": ["B -2.420 -0.351 -2.273", "N -1.265 -0.783 -1.583", "Si -0.533 -2.305 -1.600", "F 0.984 -2.334 -2.067", "F -1.294 -3.222 -2.658", "F -0.633 -3.132 -0.240", "O -0.908 0.017 1.883", "P 0.479 -0.700 1.729", "O 0.283 -2.099 2.440", "O 1.513 -0.042 2.694", "O 0.920 -0.788 0.308", "O 2.450 2.192 1.841", "O -1.213 2.090 0.368", "O 1.326 1.770 -0.622", "H -3.006 -1.108 -3.003", "H -2.797 0.783 -2.109", "H -0.810 -0.105 -0.970", "H -1.892 1.963 -0.314", "H -0.244 -2.736 1.924", "H 1.916 0.850 2.376", "H 3.419 2.211 1.823", "H 2.167 2.177 0.893", "H -1.062 0.827 1.274", "H -0.354 2.113 -0.118", "H 1.288 0.795 -0.488", "H 1.685 1.919 -1.509"], "saddle 1": ["B -2.457 -0.483 -2.320", "N -1.315 -0.715 -1.523", "Si -0.313 -2.094 -1.438", "F 1.192 -2.016 -1.972", "F -0.926 -3.039 -2.602", "F -0.488 -3.126 -0.216", "O -0.912 0.071 1.946", "P 0.390 -0.755 1.699", "O 0.151 -2.137 2.419", "O 1.558 -0.174 2.540", "O 0.707 -0.885 0.237", "O 2.426 2.092 1.776", "O -1.128 2.193 0.518", "O 1.292 1.712 -0.673", "H -2.855 -1.321 -3.087", "H -3.025 0.577 -2.208", "H -1.054 0.045 -0.897", "H -1.873 2.167 -0.104", "H -0.334 -2.788 1.880", "H 1.932 0.751 2.254", "H 3.395 2.131 1.763", "H 2.145 2.097 0.827", "H -1.033 0.915 1.367", "H -0.314 2.161 -0.039", "H 1.220 0.738 -0.579", "H 1.617 1.884 -1.569"], "intermediate 1": ["B -3.309 0.102 -0.699", "N -1.968 -0.247 -0.451", "Si -0.682 -0.769 -1.498", "F 0.328 0.285 -2.230", "F -1.633 -0.858 -2.865", "F -0.257 -2.347 -1.682", "O 1.737 1.403 0.202", "P 1.683 -0.126 0.509", "O 0.426 -0.770 -0.044", "O 2.972 -0.727 -0.085", "O 1.743 -0.353 2.044", "O -0.446 2.585 1.025", "O 2.629 -2.626 -1.724", "O -0.150 0.885 3.226", "H -3.781 0.050 -1.805", "H -3.988 0.465 0.235", "H -1.678 -0.156 0.522", "H 0.916 1.924 0.488", "H -0.935 0.328 3.354", "H 2.854 -1.499 -0.774", "H -1.195 2.393 0.435", "H -0.437 3.550 1.133", "H 2.933 -2.400 -2.618", "H 1.662 -2.736 -1.803", "H 0.979 0.107 2.571", "H -0.402 1.539 2.534"], "saddle 2": ["B 2.424 0.175 2.248", "N 1.407 -0.362 1.382", "Si -0.389 -0.555 1.906", "F -1.991 -0.694 2.381", "F -0.445 1.047 2.214", "F 0.052 -1.620 3.061", "O -1.275 -1.749 -1.962", "P -1.943 -1.402 -0.581", "O -2.871 -2.472 -0.170", "O -2.699 -0.028 -0.711", "O -0.716 -1.143 0.367", "O 0.985 -0.552 -2.667", "O -1.259 2.196 -0.697", "O 1.241 1.177 -0.613", "H 3.548 -0.257 2.187", "H 2.149 1.078 2.996", "H 1.333 0.467 0.385", "H -0.438 -1.260 -2.218", "H -1.424 2.789 -1.449", "H -2.147 0.810 -0.758", "H 0.943 -0.135 -3.544", "H 1.700 -1.208 -2.729", "H 0.355 1.631 -0.623", "H -1.493 2.711 0.094", "H 1.730 -1.207 0.901", "H 1.222 0.563 -1.397"], "intermediate 2": ["B 2.627 -0.588 2.038", "N 1.587 -0.747 1.026", "Si -0.321 -0.828 1.750", "F -1.848 -0.878 2.370", "F -0.069 0.683 2.261", "F 0.188 -2.063 2.658", "O -1.532 -1.370 -2.145", "P -2.074 -1.238 -0.689", "O -2.954 -2.361 -0.315", "O -2.824 0.134 -0.529", "O -0.752 -1.107 0.183", "O 0.629 -0.229 -2.850", "O -1.391 2.341 -0.446", "O 1.193 1.444 -0.806", "H 3.178 -1.565 2.465", "H 2.872 0.519 2.434", "H 1.533 0.057 0.370", "H -0.654 -0.889 -2.403", "H -1.664 3.000 -1.106", "H -2.273 0.977 -0.547", "H 0.915 0.398 -2.135", "H 1.340 -0.886 -2.918", "H 1.828 2.167 -0.917", "H -1.536 2.769 0.415", "H 1.686 -1.611 0.485", "H 0.316 1.868 -0.651"], "saddle 3": ["B 2.700 -0.704 1.938", "N 1.717 -0.785 0.907", "Si -0.440 -0.798 1.805", "F -1.927 -0.782 2.457", "F -0.012 0.674 2.248", "F 0.144 -2.014 2.658", "O -1.462 -1.347 -2.120", "P -2.080 -1.228 -0.701", "O -2.943 -2.369 -0.347", "O -2.861 0.126 -0.566", "O -0.799 -1.069 0.243", "O 0.751 -0.287 -2.706", "O -1.485 2.356 -0.471", "O 1.147 1.565 -0.800", "H 3.169 -1.717 2.389", "H 3.006 0.380 2.365", "H 1.593 0.041 0.305", "H -0.549 -0.890 -2.331", "H -1.761 3.006 -1.138", "H -2.329 0.984 -0.580", "H 0.968 0.415 -2.034", "H 1.454 -0.950 -2.625", "H 1.721 2.323 -0.987", "H -1.649 2.785 0.386", "H 1.681 -1.647 0.363", "H 0.245 1.934 -0.657"], "the products' complex": ["B -2.361 2.707 1.364", "N -2.984 1.464 1.217", "Si -0.278 0.428 -1.728", "F 0.446 -0.757 -2.600", "F -0.696 1.216 -3.149", "F -1.852 0.180 -1.376", "O -0.844 -0.321 2.060", "P 0.489 -0.242 1.223", "O 0.184 -0.472 -0.266", "O 1.031 1.234 1.359", "O 1.429 -1.246 1.802", "O 1.840 -3.038 -1.822", "O 2.895 -2.737 0.440", "O 0.551 1.750 -1.153", "H -1.701 3.146 0.456", "H -2.476 3.306 2.407", "H -3.004 0.967 0.328", "H -1.539 0.340 1.810", "H 3.761 -2.309 0.315", "H 0.963 1.709 0.483", "H 1.316 -2.246 -2.060", "H 1.208 -3.775 -1.818", "H 2.453 -2.860 -0.505", "H -3.643 1.095 1.901", "H 2.291 -2.092 1.009", "H 0.520 2.553 -1.696"]}, "run_times": ["search by a learned potential (OrbMol-v2) plus a model of solvation (26 atoms): 727 s on 32 vCPUs (AMD EPYC).", "convergence of saddles, with the descents to their ends, by B3LYP-D4 in C-PCM water, in PySCF, 3 runs (26 atoms): 754 to 930 s each on 8 vCPUs (AMD EPYC, Intel Xeon).", "relaxation of the lowest candidates by B3LYP-D4 in C-PCM water, in PySCF, 6 runs (26 atoms): 119 to 543 s each on 8 vCPUs (AMD EPYC).", "vibrations by B3LYP-D4 in C-PCM water, in PySCF, 8 runs (26 atoms): 443 to 878 s each on 32 vCPUs (AMD EPYC, Intel Xeon).", "def2-TZVPD single points in PySCF, in four functionals in SMD water, and in ωB97M-V also in C-PCM and a vacuum, 9 runs (26 atoms): 454 to 695 s each on 8 vCPUs (AMD EPYC, Intel Xeon).", "search by a learned potential (OrbMol-v2) plus a model of solvation, 3 runs (6 to 9 atoms): 15 to 221 s each on 4 vCPUs (AMD EPYC, Intel Xeon).", "relaxation of the lowest candidates by B3LYP-D4 in C-PCM water, in PySCF, 5 runs (6 to 17 atoms): 31 to 437 s each on 4 vCPUs (AMD EPYC).", "vibrations by B3LYP-D4 in C-PCM water, in PySCF, 3 runs (6 to 9 atoms): 16 to 128 s each on 4 vCPUs (AMD EPYC).", "search by a learned potential (OrbMol-v2) plus a model of solvation, 2 runs (11 to 17 atoms): 78 to 428 s each on 16 vCPUs (Intel Xeon).", "vibrations by B3LYP-D4 in C-PCM water, in PySCF, 2 runs (11 to 17 atoms): 85 to 212 s each on 16 vCPUs (AMD EPYC).", "def2-TZVPD single points in PySCF, in four functionals in SMD water, and in ωB97M-V also in C-PCM and a vacuum, 5 runs (6 to 17 atoms): 36 to 200 s each on 4 vCPUs (AMD EPYC)."]}